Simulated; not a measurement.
{"material": "amorphous SiO₂/largely crystalline HfO₂ with an oxide layer of 50% Rb and 50% Sr, at 10.9×10¹⁴ cations/cm²", "family": "thinner and thicker dipole layers between amorphous silica and largely crystalline hafnia", "design": {"dopant": "Rb", "codopant": "Sr", "share": 50, "cations": 12}, "added_cations_1e14_per_cm2": {"Rb": 5.44, "Sr": 5.44}, "method": "Learned potentials made this structure. NEP89 quenched the two films, and PET-MAD relaxed them, and then, with every mass set to 25 u, melted the middle of the stack at 5000 K, held it at 3200 K for 4.5 ps, cooled it to 1400 K in 9 ps and then to 100 K, and relaxed it. r²SCAN at 500 eV (PAW, Γ point, dipole correction) then relaxed it for up to 12 steps, towards 0.12 eV/Å. Atoms tagged 0 stayed where the potentials put them, and those tagged 2 moved as one body. The undoped stacks' and crystalline oxides' values were calculated beforehand in the DFT code, with the same PAW files. A threshold shift is the vacuum step of a blank, which is the same stack with a layer of HfO₂, less this stack's. The blank's layer has as many cations as this one. What HSE06 adds to the blank is taken from a blank with eight. No cell was tested for whether bonds still join the silica to the hafnia.", "check_against_measurements": "At this dose the method failed its check. With La, Al and Y, mean shifts from the blank were 0.37 V off, where predicting no shift gives 0.29, though the three came out in the measured order. From the stack with no layer, which wasn't the check's zero, they were 0.20 V off. The measured values were interpolated or scaled from other doses, and the other elements and quantities are unchecked at this one. No measured shift was compared for Rb. Measured with Sr alone, in other stacks: the most negative of five caps of unknown dose (Kirsch et al., Applied Physics Letters, 2008), whose shifts were 0.25 to 0.6 V in size (Sivasubramani et al., VLSI Symposium 2007).", "limits": "There is no silicon channel, gate metal or fixed charge, and the layer was put at the interface by hand. The potentials have no explicit long-range electrostatics. PET-MAD's energies favour large dipoles more than r²SCAN's do, so it probably exaggerates differences between layers. The slab's free faces can set its gap. The melt's height is fixed by an assumed volume for each oxide, which the added thickness mostly repeats.", "note": "This is one small glass. Its step scatters from glass to glass by 0.6 to 1.2 V, depending on the layer, so only the mean of many is a prediction. A state's shares are as the DFT code divides it among the atoms, and another division would give other shares.", "zero_of_the_shifts": "The blank only adds HfO₂ to HfO₂, which should shift nothing, yet its vacuum step lies 0.41 ± 0.05 V from that of the stack with no layer, for an unknown cause. So the zero of these shifts is unsure by about that much, and those from the blank were mostly more negative than the measured ones.", "threshold_shift_of_all_cells_V": {"mean": -2.36, "standard_error": 0.113, "cells": 120, "mean_from_the_stack_with_no_layer": -1.944}, "r2SCAN": {"vacuum_step_hafnia_less_silica_eV": 0.06, "slab_gap_eV": 3.681, "highest_filled_state_shares": {"O": 0.93, "Si": 0.0, "Hf": 0.02, "Rb": 0.01, "Sr": 0.04}, "lowest_empty_state_shares": {"O": 0.57, "Si": 0.13, "Hf": 0.05, "Rb": 0.15, "Sr": 0.11}, "threshold_shift_V": -0.76, "largest_force_left_eV_per_angstrom": 0.069, "dopants": {"Rb": {"effective_coordination_number": 6.94, "oxygen_bond_angstrom": 2.976, "share_of_its_oxygens_on_Si": 0.78, "share_of_its_oxygens_on_Hf": 0.22}, "Sr": {"effective_coordination_number": 4.94, "oxygen_bond_angstrom": 2.496, "share_of_its_oxygens_on_Si": 0.25, "share_of_its_oxygens_on_Hf": 0.71}}, "Si_O_Si_bridges": 45, "oxygens_on_one_Si": 7, "O_O_bonds": 0}, "structure_from_the_learned_potentials": {"cell_angstrom": [10.5, 10.5, 31.0], "elements": "O O O O O O Si Si O Si Si O Si Si O O O Si O O O O O Si O Si O O O O O O Si O O Si Si Si O Si O O O O Si O O O Si O O Si Si Si O Si O O O Si O Si O O O Si O O O Si O O O Hf O Hf O O Hf O O O O O Hf Hf O O O O O O Hf O Hf O O O O Hf O O O O O O Hf Hf Hf Hf O O Hf O O O Hf Hf O O O Hf O O O Hf Hf Hf O Hf O O O Hf Hf O O Hf O O O O O Hf O Rb Sr O Sr Rb Rb Sr Sr O O Sr O Sr Rb O Rb O Rb O O", "tags": "010010110101110000001111100001100101110110010101000011100010001111111111211221122212122212112112111122211112121122222122212122222121121112112111111111111111111111111", "positions_angstrom": [[6.141, 8.973, 7.583], [0.666, 3.474, 12.804], [9.391, 1.949, 9.343], [10.166, 5.298, 6.537], [0.934, 7.632, 10.034], [6.963, 2.756, 8.696], [8.294, 3.352, 9.693], [1.982, 10.162, 12.94], [1.742, 6.793, 5.765], [3.922, 8.961, 10.882], [8.683, 5.002, 7.143], [8.726, 0.179, 11.357], [9.514, 3.703, 12.641], [4.257, 2.996, 15.164], [5.403, 3.307, 6.738], [3.148, 7.397, 7.942], [1.824, 9.548, 8.266], [3.17, 6.574, 6.537], [3.683, 3.306, 8.716], [4.172, 9.455, 9.332], [5.316, 8.943, 11.737], [8.808, 3.24, 13.996], [7.138, 7.618, 13.26], [3.21, 3.916, 10.211], [6.039, 6.596, 11.032], [0.199, 6.823, 6.287], [8.494, 9.266, 6.859], [4.538, 7.1, 5.809], [6.724, 8.22, 5.288], [1.108, 6.597, 12.326], [3.094, 3.456, 13.896], [7.877, 6.436, 6.922], [0.592, 8.653, 8.853], [2.154, 5.181, 10.225], [10.077, 9.801, 9.336], [9.048, 0.453, 9.76], [1.893, 6.661, 10.848], [8.222, 8.141, 14.394], [7.638, 0.006, 9.097], [5.76, 7.467, 12.397], [5.465, 2.169, 14.471], [3.407, 5.007, 6.789], [8.854, 4.558, 8.717], [9.374, 8.032, 11.75], [5.357, 8.448, 6.226], [9.324, 5.336, 12.371], [4.016, 9.436, 6.568], [2.96, 10.02, 11.627], [8.147, 7.855, 6.077], [7.968, 3.675, 6.458], [6.979, 1.038, 6.75], [7.304, 10.127, 7.571], [2.12, 2.757, 12.787], [5.829, 5.231, 10.183], [8.67, 9.641, 13.773], [4.506, 4.257, 7.704], [0.11, 7.644, 7.689], [5.345, 5.358, 8.618], [4.679, 6.932, 13.414], [3.329, 9.028, 8.017], [9.567, 7.525, 5.309], [6.842, 2.643, 7.086], [8.909, 3.101, 11.284], [0.475, 9.909, 12.445], [3.293, 7.46, 10.974], [9.423, 9.581, 12.303], [4.569, 4.451, 10.916], [2.029, 1.237, 13.325], [7.086, 4.321, 10.493], [9.956, 6.772, 12.609], [2.366, 9.248, 14.184], [2.676, 2.772, 11.234], [10.346, 3.658, 25.71], [3.063, 9.54, 20.135], [10.296, 7.872, 21.822], [10.345, 10.349, 24.185], [5.095, 9.23, 23.898], [6.895, 5.444, 22.045], [5.194, 6.56, 21.556], [5.094, 6.508, 23.698], [5.096, 3.979, 23.888], [6.843, 3.659, 25.708], [3.506, 2.563, 21.781], [8.595, 9.234, 23.892], [5.178, 1.256, 21.605], [6.845, 5.097, 24.178], [10.347, 6.465, 25.65], [10.343, 1.215, 25.662], [6.654, 2.51, 21.393], [1.594, 9.229, 23.893], [10.491, 5.371, 22.034], [3.278, 5.351, 22.063], [1.594, 7.756, 25.282], [3.229, 0.019, 21.995], [3.315, 4.012, 20.4], [8.596, 3.984, 23.896], [8.927, 0.424, 19.799], [1.617, 2.928, 20.127], [4.471, 2.788, 19.181], [9.325, 2.083, 18.259], [5.102, 1.258, 23.701], [8.595, 6.511, 23.696], [3.342, 8.905, 25.712], [6.893, 0.09, 22.051], [6.684, 7.722, 20.899], [8.785, 2.895, 20.11], [4.407, 1.133, 17.957], [1.595, 2.51, 25.287], [8.497, 6.795, 21.379], [5.094, 7.758, 25.285], [1.414, 8.2, 19.842], [4.883, 0.108, 19.918], [10.347, 5.095, 24.179], [3.345, 6.462, 25.654], [1.599, 6.506, 23.696], [10.343, 8.906, 25.709], [3.345, 10.343, 24.184], [10.31, 9.388, 20.456], [6.844, 6.465, 25.653], [6.845, 8.907, 25.711], [8.596, 1.263, 23.701], [1.576, 1.552, 21.646], [1.597, 3.976, 23.892], [9.018, 8.155, 19.576], [3.346, 3.656, 25.709], [3.346, 5.095, 24.179], [8.594, 7.761, 25.28], [5.096, 2.511, 25.283], [3.347, 1.214, 25.653], [8.514, 1.506, 21.587], [1.591, 1.256, 23.704], [3.546, 7.831, 21.173], [1.417, 0.242, 20.084], [6.845, 10.349, 24.186], [10.405, 4.086, 20.425], [10.265, 0.105, 22.093], [8.898, 5.529, 19.932], [8.595, 2.511, 25.287], [3.196, 9.986, 18.08], [1.661, 5.467, 19.962], [6.849, 1.216, 25.661], [10.35, 2.621, 21.934], [4.829, 5.413, 19.963], [1.609, 6.762, 21.532], [9.972, 0.91, 16.794], [7.418, 5.194, 16.113], [7.033, 9.466, 19.141], [7.745, 2.794, 17.44], [7.708, 1.389, 15.454], [0.903, 3.19, 15.806], [5.046, 9.747, 14.854], [0.075, 6.573, 18.24], [1.321, 9.677, 16.448], [3.535, 1.982, 16.276], [10.378, 3.798, 18.266], [6.781, 4.016, 19.562], [6.032, 0.411, 17.275], [2.569, 6.671, 14.446], [3.841, 6.414, 17.679], [9.603, 7.203, 14.156], [5.732, 1.357, 10.945], [1.528, 7.286, 16.5], [6.272, 4.421, 13.188], [4.585, 4.451, 15.759], [7.696, 8.151, 15.864]]}, "structure_after_r2SCAN": {"cell_angstrom": [10.5, 10.5, 31.0], "elements": "O O O O O O Si Si O Si Si O Si Si O O O Si O O O O O Si O Si O O O O O O Si O O Si Si Si O Si O O O O Si O O O Si O O Si Si Si O Si O O O Si O Si O O O Si O O O Si O O O Hf O Hf O O Hf O O O O O Hf Hf O O O O O O Hf O Hf O O O O Hf O O O O O O Hf Hf Hf Hf O O Hf O O O Hf Hf O O O Hf O O O Hf Hf Hf O Hf O O O Hf Hf O O Hf O O O O O Hf O Rb Sr O Sr Rb Rb Sr Sr O O Sr O Sr Rb O Rb O Rb O O", "tags": "010010110101110000001111100001100101110110010101000011100010001111111111211221122212122212112112111122211112121122222122212122222121121112112111111111111111111111111", "positions_angstrom": [[6.141, 8.973, 7.583], [0.763, 3.527, 12.715], [9.391, 1.949, 9.343], [10.166, 5.298, 6.537], [0.975, 7.632, 10.016], [6.963, 2.756, 8.696], [8.301, 3.347, 9.691], [2.034, 10.199, 12.9], [1.742, 6.793, 5.765], [3.962, 8.982, 10.878], [8.683, 5.002, 7.143], [8.737, 0.187, 11.357], [9.616, 3.753, 12.589], [4.438, 3.006, 14.967], [5.403, 3.307, 6.738], [3.148, 7.397, 7.942], [1.824, 9.548, 8.266], [3.17, 6.574, 6.537], [3.683, 3.306, 8.716], [4.172, 9.455, 9.332], [5.383, 8.977, 11.678], [8.943, 3.31, 13.959], [7.247, 7.677, 13.156], [3.238, 3.928, 10.2], [6.108, 6.623, 10.967], [0.199, 6.823, 6.287], [8.494, 9.266, 6.859], [4.538, 7.1, 5.809], [6.724, 8.22, 5.288], [1.172, 6.622, 12.316], [3.206, 3.495, 13.774], [7.877, 6.436, 6.922], [0.592, 8.653, 8.853], [2.188, 5.198, 10.215], [10.077, 9.801, 9.336], [9.044, 0.453, 9.761], [1.94, 6.679, 10.839], [8.274, 8.156, 14.353], [7.638, 0.006, 9.097], [5.856, 7.514, 12.326], [5.591, 2.183, 14.176], [3.407, 5.007, 6.789], [8.854, 4.558, 8.717], [9.462, 8.063, 11.728], [5.357, 8.448, 6.226], [9.404, 5.376, 12.304], [4.016, 9.436, 6.568], [3.018, 10.07, 11.592], [8.147, 7.855, 6.077], [7.968, 3.675, 6.458], [6.979, 1.038, 6.75], [7.304, 10.127, 7.571], [2.197, 2.773, 12.727], [5.847, 5.236, 10.179], [8.755, 9.654, 13.762], [4.506, 4.257, 7.704], [0.11, 7.644, 7.689], [5.345, 5.358, 8.618], [4.806, 6.966, 13.357], [3.329, 9.028, 8.017], [9.567, 7.525, 5.309], [6.842, 2.643, 7.086], [8.96, 3.138, 11.262], [0.53, 9.984, 12.369], [3.335, 7.481, 10.976], [9.488, 9.606, 12.284], [4.583, 4.483, 10.92], [2.079, 1.272, 13.302], [7.088, 4.301, 10.489], [10.028, 6.805, 12.59], [2.43, 9.244, 14.094], [2.727, 2.745, 11.174], [10.603, 3.685, 25.426], [3.327, 9.552, 19.878], [10.548, 7.89, 21.542], [10.601, 10.375, 23.901], [5.352, 9.257, 23.613], [7.146, 5.472, 21.751], [5.444, 6.588, 21.281], [5.351, 6.535, 23.414], [5.352, 4.005, 23.604], [7.1, 3.686, 25.424], [3.754, 2.594, 21.512], [8.851, 9.26, 23.608], [5.429, 1.291, 21.335], [7.101, 5.124, 23.894], [10.604, 6.491, 25.366], [10.599, 1.242, 25.378], [6.903, 2.534, 21.152], [1.85, 9.255, 23.609], [10.747, 5.394, 21.755], [3.535, 5.376, 21.775], [1.851, 7.783, 24.998], [3.484, 0.042, 21.708], [3.56, 4.041, 20.126], [8.852, 4.01, 23.612], [9.176, 0.436, 19.52], [1.869, 2.944, 19.85], [4.742, 2.791, 18.948], [9.532, 2.081, 18.046], [5.359, 1.284, 23.417], [8.851, 6.537, 23.411], [3.598, 8.931, 25.428], [7.146, 0.109, 21.757], [6.931, 7.732, 20.585], [9.019, 2.912, 19.877], [4.666, 1.134, 17.744], [1.851, 2.536, 25.002], [8.741, 6.808, 21.111], [5.351, 7.784, 25.001], [1.679, 8.215, 19.575], [5.142, 0.128, 19.643], [10.604, 5.122, 23.895], [3.602, 6.488, 25.37], [1.856, 6.532, 23.412], [10.6, 8.932, 25.425], [3.601, 10.369, 23.9], [10.569, 9.393, 20.18], [7.101, 6.492, 25.369], [7.102, 8.933, 25.426], [8.852, 1.29, 23.417], [1.831, 1.567, 21.362], [1.853, 4.003, 23.608], [9.288, 8.169, 19.279], [3.603, 3.682, 25.425], [3.602, 5.121, 23.895], [8.851, 7.787, 24.996], [5.353, 2.538, 24.999], [3.604, 1.24, 25.369], [8.759, 1.506, 21.326], [1.848, 1.283, 23.42], [3.809, 7.852, 20.9], [1.678, 0.257, 19.782], [7.102, 10.375, 23.902], [10.649, 4.085, 20.182], [10.523, 0.121, 21.804], [9.141, 5.541, 19.673], [8.852, 2.537, 25.003], [3.5, 9.939, 17.808], [1.91, 5.48, 19.692], [7.106, 1.243, 25.377], [10.613, 2.632, 21.668], [5.063, 5.454, 19.673], [1.864, 6.776, 21.26], [10.18, 0.904, 16.584], [7.79, 5.186, 16.084], [7.301, 9.463, 18.834], [7.946, 2.775, 17.244], [7.878, 1.403, 15.272], [1.121, 3.155, 15.682], [5.104, 9.762, 14.754], [0.341, 6.526, 18.026], [1.505, 9.649, 16.38], [3.748, 1.983, 16.072], [10.582, 3.805, 18.018], [7.023, 4.055, 19.362], [6.263, 0.436, 16.993], [2.735, 6.556, 14.348], [4.243, 6.692, 17.441], [9.65, 7.207, 14.136], [5.732, 1.472, 11.167], [1.783, 7.253, 16.334], [6.475, 4.565, 13.207], [4.825, 4.447, 15.556], [7.699, 8.127, 15.802]]}, "run_times": ["melt and quench of 2 cells with the learned potential PET-MAD, 64 runs (165 atoms): 2,137 to 5,387 s each on 4 vCPUs (AMD EPYC, Intel Xeon).", "r²SCAN relaxation, 121 runs (165 atoms): 129 to 1,321 s each on 16 vCPUs (AMD EPYC, Intel Xeon).", "HSE06 single point, 4 runs (165 atoms): 450 to 978 s each on 16 vCPUs (AMD EPYC, Intel Xeon)."]}